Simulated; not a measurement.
{"formula": "Li3Nb4O12", "space_group": "P1", "property": "orbital make-up of the electronic states", "method": {"name": "r²SCAN, with Löwdin's projections of the states", "program": "our DFT code", "known_error": "In our tests on 61 crystals, our DFT code and VASP agreed within 0.05 eV on a centre and 1 point on a share nine times in ten, but another choice of orbitals often changes a share by 10 to 60% of itself, and typically moves a centre by 0.1 eV, or by 0.3 for an early metal's d and 0.7 for a metal's p."}, "notes": ["Our DFT code projects the states on free atoms' orbitals, made orthogonal by Löwdin's method, and our own script averages over energy, so counts and shares are approximate.", "A shell's centre is the mean energy of the middle 80% of its filled states, over all its element's atoms, and its marks are the means around their 10% and 90% points. Its count includes its share of the bonds, so a formally empty shell has one too.", "What a shell has below the lowest energy that is counted, as in the 2s bands of N, O and F, is left out, so its count can be short.", "Energies are from the valence-band top, and states are counted down to −12 eV. A shell may have gaps between its marks, so its centre is a mean and needn't be a level. Weight in a distant band can pull a mark far out, and the centre too.", "The shares of the highest filled and the lowest empty state are means over any states that are degenerate with them. Those within 0.3 eV can differ, since a flatter band nearby can outweigh that state.", "The rest of the states lies in shells that aren't named, such as most elements' outer s, or in no orbital, as between the atoms. Most metals' empty p shells aren't projected on, so their neighbours' counts and shares take in part of that weight.", "The remaining notes are on the crystal's structure and ground state.", "Where the moments lie on non-metals, the gap in r²SCAN can be far narrower than a hybrid functional's.", "r²SCAN can choose the wrong magnetic order, or give one to a crystal that really has none."], "caution": "The crystal's structure or ground state is in some doubt; see the notes after the results.", "values": {"filled_shells": {"Nb 4d": {"electrons_per_atom": 2.5, "centre_eV": -3.36, "lower_mark_eV": -4.7, "upper_mark_eV": -1.4}, "O 2p": {"electrons_per_atom": 4.9, "centre_eV": -1.99, "lower_mark_eV": -4.2, "upper_mark_eV": -0.4}}, "shares_within_0.3_eV_of_the_valence_band_top_percent": {"O 2p": 97, "Nb 4d": 2, "the rest": 2}, "shares_within_0.3_eV_of_the_conduction_band_bottom_percent": {"O 2p": 91, "Nb 4d": 6, "the rest": 2}, "shares_of_the_highest_filled_state_percent": {"O 2p": 98, "Nb 4d": 1, "the rest": 1}, "shares_of_the_lowest_empty_state_percent": {"O 2p": 90, "Nb 4d": 7, "the rest": 2}}, "structure": {"cell": {"a": 5.144, "b": 5.172, "c": 9.713, "alpha": 75.17, "beta": 75.68, "gamma": 60.6}, "sites": [["Li", "1a", 0, 0, 0], ["Li", "1a", 0.2586, 0.2603, 0.241], ["Li", "1a", 0.7342, 0.7717, 0.7417], ["Nb", "1a", 0.0666, 0.1506, 0.6737], ["Nb", "1a", 0.3401, 0.3747, 0.9182], ["Nb", "1a", 0.6148, 0.6181, 0.1674], ["Nb", "1a", 0.8782, 0.8715, 0.404], ["O", "1a", 0.0699, 0.4905, 0.5646], ["O", "1a", 0.0906, 0.7401, 0.82], ["O", "1a", 0.2409, 0.8649, 0.3079], ["O", "1a", 0.3356, 0.106, 0.8185], ["O", "1a", 0.3516, 0.5954, 0.0679], ["O", "1a", 0.4881, 0.89, 0.5723], ["O", "1a", 0.6012, 0.9837, 0.0635], ["O", "1a", 0.6086, 0.2311, 0.3081], ["O", "1a", 0.7254, 0.3588, 0.8178], ["O", "1a", 0.8619, 0.6031, 0.3103], ["O", "1a", 0.8645, 0.0648, 0.5705], ["O", "1a", 0.988, 0.3523, 0.066]], "relaxed_in": "r²SCAN", "starting_structure": "a calculated one from the Materials Project"}, "ground_state": {"method": "r²SCAN", "program": "our DFT code", "energy_above_hull_meV_per_atom": 87, "magnetic_order": "antiferromagnetic", "kind_of_order_is_decided_in_this_method": false}, "notes_on_the_results": {"notes": ["The remaining notes are on the crystal's structure and ground state.", "The crystal's relaxation began in space group R3 with 19 atoms in the primitive cell, and didn't keep that symmetry.", "Against the structure on which the magnetic orders were first compared, the lowest one's relaxation strains the crystal by up to 1.3% and shifts atoms by up to 0.19 Å."]}, "run_times": {"this_property": ["Our DFT code, r²SCAN single point with density of states (38 atoms, 96 k-points, 462-point k-mesh for the density of states, spin-polarised): 7.8 min on 16 vCPUs (AMD EPYC)."]}}